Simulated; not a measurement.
{"formula": "In2(HPO3)3", "space_group": "P6_3/m", "property": "elastic stiffness", "method": {"name": "r²SCAN, from the stresses under strains of about 1% with the atoms relaxed, at 0 K", "program": "dft", "known_error": "In our tests of r²SCAN on semiconductors and insulators without moments, the bulk modulus was typically 6% from the measured one (167 crystals), and the shear modulus 4%, mostly too high (57)."}, "notes": ["The constants are the independent ones, in Voigt's notation, with x along a and y in the plane of a and b.", "The first three moduli are a polycrystal's, as Hill's means of Reuss's and Voigt's bounds, and they give the sound speeds and the Debye temperature. The hydrostatic bulk modulus is a single crystal's, in the limit of zero pressure. The minimum conductivity is Cahill's estimate of what vibrations alone would carry in the same solid fully disordered, at high temperature, and isn't the crystal's.", "An elastically stable crystal can still have unstable vibrations.", "The remaining notes are on the crystal's structure and ground state.", "The gap in r²SCAN is typically 20 to 30% too narrow, by our tests."], "caution": "Some of these results are doubtful; see the notes after them.", "structure": {"cell": {"a": 8.318, "c": 7.731}, "sites": [["In", "4f", "1/3", "2/3", 0.0432], ["H", "6h", 0.0293, 0.1863, 0.25], ["P", "6h", 0.3483, 0.0404, 0.25], ["O", "6h", 0.1301, 0.5073, 0.25], ["O", "12i", 0.1508, 0.7292, 0.5844]], "relaxed_in": "r²SCAN", "starting_structure": "a measured one from the Crystallography Open Database"}, "values": {"bulk_modulus_GPa": 20.3, "shear_modulus_GPa": 13.9, "young_modulus_GPa": 33.9, "poisson_ratio": 0.22, "elastically_stable": true, "elastic_constants_GPa": {"C11": 24.9, "C12": 10.3, "C13": 11.9, "C33": 92.9, "C44": 18.6}, "density_g_per_cm3": 3.37, "hydrostatic_bulk_modulus_GPa": 17.2, "bulk_modulus_bounds_GPa": [17.2, 23.4], "shear_modulus_bounds_GPa": [11.6, 16.1], "universal_anisotropy_index": 2.3, "bulk_over_shear_modulus": 1.46, "young_moduli_along_x_y_z_GPa": [20.1, 20.1, 84.9], "linear_compressibilities_along_x_y_z_per_TPa": [27.1, 27.1, 3.82], "longitudinal_sound_speed_km_per_s": 3.4, "transverse_sound_speed_km_per_s": 2.03, "mean_sound_speed_km_per_s": 2.25, "debye_temperature_K": 280, "minimum_lattice_thermal_conductivity_W_per_m_K": 0.73}, "ground_state": {"method": "r²SCAN", "program": "dft", "energy_above_hull_meV_per_atom": 0, "magnetic_order": "none"}, "notes_on_the_results": {"notes": ["The crystal is so anisotropic that its polycrystal's moduli are only a rough guide."]}, "run_times": {"this_property": ["r²SCAN relaxation in a fixed cell for the elastic constants, 5 runs (34 atoms, 4×4×4 k-mesh): from 13 s (3 steps) to 48 s (6 steps) on 16 vCPUs (AMD EPYC), summing to 2.5 min."]}}